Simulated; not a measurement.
{"material": "amorphous Al₈₀Zr₂₀ oxide", "nominal_atomic_percent": {"Al": 30.77, "O": 61.54, "Zr": 7.69}, "how_its_cells_were_made": "The learned potential PET-MAD-S 1.6 cooled 6 melts of about 98 atoms (starting temperature 3100 to 4100 K) at 69 to 90 K/ps, with its pressure corrected to DFT's, to 45% of their starting temperature, and then to 300 K in a few ps. VASP, in r²SCAN+rVV10 without spin, then relaxed each glass's atoms and volume at 0 K. Springs kept the hot anions from pairing. So fast a quench leaves more disorder than a real glass has, and the composition may really crystallise or unmix.", "cell": "Number 3 of 6. One cell's values scatter about the glass's.", "atoms_in_the_cell": {"Al": 30, "O": 61, "Zr": 8}, "structure": {"method": "A learned potential's quench, last relaxed in r²SCAN+rVV10 by our DFT code.", "cubic_cell_side_angstrom": 10.171, "positions_angstrom": {"Al": [[2.01, 0.02, 5.05], [1.45, 5.35, 4.56], [4.02, 6.69, 9.2], [0.92, 1.5, 7.05], [1.11, 7.7, 2.94], [7.65, 0.35, 3.81], [0.49, 4.28, 7.43], [3.37, 10.15, 0.46], [5.08, 6.73, 6.76], [0.09, 2.2, 4.37], [1.73, 7.35, 6.99], [5.32, 8.09, 1.14], [0.86, 10.16, 2.1], [5.52, 3.77, 1.43], [5.08, 9.69, 8.55], [3.24, 2.08, 8.06], [4.76, 4.1, 4.39], [9.29, 9.21, 6.16], [9.67, 2.74, 1.02], [9.05, 5.4, 3.01], [8.69, 6.52, 6.95], [7.56, 8.38, 9.01], [4.65, 0.99, 2.81], [8.48, 8.2, 1.45], [6.73, 0.66, 1.07], [2.59, 3.93, 10.04], [0.48, 9.34, 9.37], [6.63, 8.89, 6.36], [1.06, 6.54, 10.01], [3.68, 8.32, 4.55]], "O": [[3.75, 0.66, 9.02], [7.26, 7.02, 6.05], [0.29, 0.26, 5.76], [9.26, 3.13, 9.38], [1.68, 2.99, 8.14], [8.28, 1.54, 0.67], [1.57, 9.86, 0.48], [4.77, 6.42, 0.67], [5.23, 8.04, 5.43], [0.47, 3.89, 3.84], [0.23, 6.35, 3.68], [0.16, 0.63, 8.39], [7.28, 2.59, 7.61], [3.07, 1.18, 1.83], [5.95, 8.18, 7.98], [10.13, 2.78, 6.25], [6.94, 7.97, 0.49], [8.1, 9.45, 7.49], [4.01, 3.15, 9.35], [8.53, 1.83, 4.38], [1.7, 9.34, 3.42], [1.75, 1.69, 4.35], [8.99, 9.14, 9.91], [3.47, 7.06, 7.51], [1.27, 3.36, 0.89], [5.78, 2.05, 1.7], [7.61, 9.78, 2.23], [6.0, 0.76, 4.04], [3.66, 4.04, 1.44], [5.06, 5.55, 5.37], [6.54, 4.16, 0.01], [4.14, 2.5, 3.78], [4.92, 7.59, 2.92], [9.58, 6.64, 0.68], [2.61, 1.04, 6.65], [4.16, 8.54, 9.82], [6.08, 3.14, 5.25], [8.9, 4.26, 1.64], [5.56, 0.14, 6.88], [1.39, 5.51, 6.34], [5.55, 4.86, 2.92], [7.91, 9.29, 5.03], [10.0, 7.65, 6.51], [7.95, 4.94, 4.36], [7.92, 6.87, 2.71], [8.89, 4.79, 6.95], [4.38, 2.85, 6.96], [0.28, 5.31, 8.91], [1.22, 7.88, 8.75], [8.12, 6.73, 8.59], [2.36, 8.59, 5.83], [3.78, 10.13, 4.36], [0.21, 1.63, 2.37], [1.91, 6.97, 1.47], [5.0, 9.86, 1.5], [9.97, 8.73, 2.22], [5.32, 5.64, 8.18], [2.63, 6.97, 3.92], [2.94, 4.58, 3.86], [6.53, 0.25, 9.47], [2.63, 5.63, 9.62]], "Zr": [[2.24, 2.86, 2.73], [8.62, 5.13, 9.85], [8.35, 1.3, 8.86], [5.67, 3.74, 8.36], [3.58, 6.02, 2.27], [7.98, 3.4, 5.67], [4.76, 1.4, 5.57], [6.5, 6.58, 4.12]]}}, "density": {"method": "The volume that VASP's r²SCAN+rVV10 gave after the learned potential's quench.", "known_error": "It was 4% from the measured density (root mean square) in 45 oxide glasses and dense films.", "g_per_cm3": 3.97}, "thermal_conductivity": {"method": "Calculated by the harmonic theory of Allen and Feldman, in r²SCAN+rVV10 without spin, by our plane-wave PAW DFT code. That relaxed the cell's atoms again at its volume, to 0.003 eV/Å, and found its force constants by perturbation theory, at 500 eV and Γ. They were interpolated to 4×4×4 wavevectors, with the long-ranged forces of the Born charges. A mode's diffusivity sums its couplings to the others by the heat flux, and we gave that sum's delta function a Gaussian's standard deviation of 1.5 meV, which is four spacings of the lower half of the modes. The modes have Bose–Einstein statistics, and the structure is frozen at every temperature. Anharmonicity, the long free paths of sound waves, any electrons' heat and a film's interfaces are left out.", "known_error": "It usually reads low, and it failed its check on films. For about 55 bulk oxide glasses at room temperature, it gave a median 0.8 of the measured value, and 0.65 to 1.1 for eight in ten. About a quarter of those were measured as diffusivities, which we multiplied by our own heat capacities. For 19 oxide and nitride films the median was 0.8 too, but that range was 0.5 to 1.6, and it predicted the changes between one laboratory's films no better than assuming none. In–Zn and In–Ga–Zn oxides read 0.45 to 0.75, and no oxide of Hf or Zr could be checked. Other temperatures are nearly unchecked, and the cold values can be much lower still, as Si₃N₄'s was at 100 K.", "cautions": ["Some of these results are doubtful; see the notes after them."], "at_300_k_w_per_m_k": 1.38, "along_x_y_and_z_at_300_k_w_per_m_k": [1.35, 1.41, 1.37], "by_temperature_w_per_m_k": {"100 K": 0.512, "150 K": 0.818, "200 K": 1.06, "250 K": 1.24, "300 K": 1.38, "400 K": 1.55, "500 K": 1.65, "600 K": 1.71}, "notes_on_the_results": {"cautions": ["In this cell, halving or doubling the Gaussian changes the value at 100 K by 10%."]}}, "dielectric_response": {"method": "Perturbation theory in r²SCAN+rVV10 by our DFT code, on a shifted 2×2×2 mesh, with the ions' part from the harmonic modes at Γ. One soft mode can dominate that part in a cell.", "known_error": "These weren't themselves checked against measurements. In 356 oxide cells both constants were a median 2% above those of a method in VASP, whose static constant erred by about 25% against measured oxides. That one was 1.6 to 1.8 times too high for five of nine films with much La or Zr, and only 0.4 to 0.6 of the four highest measured constants, those of Nb₂O₅, SrTa₂O₆, LaLuO₃ and a bismuth borate.", "electronic_dielectric_constant": 3.36, "static_dielectric_constant": 15.8, "mean_born_charges_e": {"Al": 2.92, "O": -2.04, "Zr": 4.59}}, "run_times": ["r²SCAN+rVV10 relaxation, perturbation theory with a field and Allen–Feldman sums in our DFT code (99 atoms): 375 s on 16 vCPUs (AMD EPYC)."]}